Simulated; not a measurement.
{"series": "Ions by the loss of X from SiFI2X, in the gas", "what_changes": "the ligand X", "about": "These values are gathered from the members' own records, and the series may have further members that aren't given here. A pair of members is compared in the methods that have both. The methods disagree on it if two put it in opposite orders, each by more than any stated margin, and it's otherwise too close to tell if one is within that margin. Signs are counted likewise. A percentage is null where the mean size is within the margin. Agreement between methods doesn't show that they're right.", "quantities": [{"quantity": "the threshold at 0 K of dissociative attachment, with the electron on what is lost, in eV", "methods_and_checks": ["A threshold is the least energy that an electron has to bring for the parts at rest, with no barrier or resonance calculated, and a negative one means that the step gives out energy. Single points in PySCF, in a triple-zeta basis with diffuse functions (quadruple zeta for CCSD(T)), on ωB97X-D3(BJ) structures, with a shared spin–orbit shift and, unless the value is vertical, zero-point energy. A member may never have been made. Each ion has the lowest form that any start reached. Other isomers weren't searched for, and may lie lower. Thresholds of attachment aren't checked against measurements."], "members": [{"member": "e⁻ + SiHFI2 → SiFI2 + H⁻ (X = H)", "ωB97M-V": 2.98, "PBE0-D3(BJ)": 2.93, "r²SCAN-D4": 2.83, "B2GP-PLYP-D3(BJ)": 3.11, "CCSD(T)": 3.03}, {"member": "e⁻ + SiFClI2 → SiFI2 + Cl⁻ (X = Cl)", "ωB97M-V": 1.01, "PBE0-D3(BJ)": 0.9, "r²SCAN-D4": 0.84, "B2GP-PLYP-D3(BJ)": 0.95, "CCSD(T)": 1.01}, {"member": "e⁻ + SiFBrI2 → SiFI2 + Br⁻ (X = Br)", "ωB97M-V": 0.55, "PBE0-D3(BJ)": 0.46, "r²SCAN-D4": 0.38, "B2GP-PLYP-D3(BJ)": 0.51, "CCSD(T)": 0.52}], "agreement": {"margin": 0.05, "all methods": {"on_each_member's_sign": {"agree": 3, "disagree": 0}, "on_each_pair's_order": {"agree": 3, "disagree": 0}}, "PBE0-D3(BJ) against ωB97M-V": {"on_each_member's_sign": {"agree": 3, "disagree": 0}, "on_each_pair's_order": {"agree": 3, "disagree": 0}, "mean_difference": -0.0833, "mean_absolute_difference_as_percent_of_the_mean_size": 5.5, "mean_absolute_difference_in_changes_between_members_as_percent_of_their_mean_size": 2.5}, "r²SCAN-D4 against ωB97M-V": {"on_each_member's_sign": {"agree": 3, "disagree": 0}, "on_each_pair's_order": {"agree": 3, "disagree": 0}, "mean_difference": -0.163, "mean_absolute_difference_as_percent_of_the_mean_size": 10.8, "mean_absolute_difference_in_changes_between_members_as_percent_of_their_mean_size": 0.8}, "B2GP-PLYP-D3(BJ) against ωB97M-V": {"on_each_member's_sign": {"agree": 3, "disagree": 0}, "on_each_pair's_order": {"agree": 3, "disagree": 0}, "mean_difference": 0.01, "mean_absolute_difference_as_percent_of_the_mean_size": 5.1, "mean_absolute_difference_in_changes_between_members_as_percent_of_their_mean_size": 7.8}, "CCSD(T) against ωB97M-V": {"on_each_member's_sign": {"agree": 3, "disagree": 0}, "on_each_pair's_order": {"agree": 3, "disagree": 0}, "mean_difference": 0.00667, "mean_absolute_difference_as_percent_of_the_mean_size": 1.8, "mean_absolute_difference_in_changes_between_members_as_percent_of_their_mean_size": 3.3}}}, {"quantity": "the threshold at 0 K of dissociative ionisation, in eV", "methods_and_checks": ["A threshold is the least energy that an electron has to bring for the parts at rest, with no barrier or resonance calculated, and a negative one means that the step gives out energy. Single points in PySCF, in a triple-zeta basis with diffuse functions (quadruple zeta for CCSD(T)), on ωB97X-D3(BJ) structures, with a shared spin–orbit shift and, unless the value is vertical, zero-point energy. A member may never have been made. Each ion has the lowest form that any start reached. Other isomers weren't searched for, and may lie lower. The check that follows covers only the members that are marked as within it. On 16 measured thresholds of dissociative ionisation (of halomethanes, three hydrides and three carbonyls), ωB97M-V is off by a mean of 0.25 eV (2.1%), which passes the limit of 3% that was set beforehand, as do its trends."], "members": [{"member": "e⁻ + SiHFI2 → SiFI2⁺ + H + 2 e⁻ (X = H)", "ωB97M-V": 11.26, "PBE0-D3(BJ)": 11.16, "r²SCAN-D4": 11.18, "B2GP-PLYP-D3(BJ)": 11.13, "CCSD(T)": 11.26}, {"member": "e⁻ + SiFClI2 → SiFI2⁺ + Cl + 2 e⁻ (X = Cl)", "ωB97M-V": 12.12, "PBE0-D3(BJ)": 12.07, "r²SCAN-D4": 12.07, "B2GP-PLYP-D3(BJ)": 11.96, "CCSD(T)": 12.04}, {"member": "e⁻ + SiFBrI2 → SiFI2⁺ + Br + 2 e⁻ (X = Br)", "ωB97M-V": 11.3, "PBE0-D3(BJ)": 11.37, "r²SCAN-D4": 11.37, "B2GP-PLYP-D3(BJ)": 11.25, "CCSD(T)": 11.29}], "agreement": {"margin": 0.05, "all methods": {"on_each_member's_sign": {"agree": 3, "disagree": 0}, "on_each_pair's_order": {"agree": 2, "disagree": 0, "too_close_to_tell": 1}}, "PBE0-D3(BJ) against ωB97M-V": {"on_each_member's_sign": {"agree": 3, "disagree": 0}, "on_each_pair's_order": {"agree": 2, "disagree": 0, "too_close_to_tell": 1}, "mean_difference": -0.0267, "mean_absolute_difference_as_percent_of_the_mean_size": 0.6, "mean_absolute_difference_in_changes_between_members_as_percent_of_their_mean_size": 19.8}, "r²SCAN-D4 against ωB97M-V": {"on_each_member's_sign": {"agree": 3, "disagree": 0}, "on_each_pair's_order": {"agree": 2, "disagree": 0, "too_close_to_tell": 1}, "mean_difference": -0.02, "mean_absolute_difference_as_percent_of_the_mean_size": 0.6, "mean_absolute_difference_in_changes_between_members_as_percent_of_their_mean_size": 17.4}, "B2GP-PLYP-D3(BJ) against ωB97M-V": {"on_each_member's_sign": {"agree": 3, "disagree": 0}, "on_each_pair's_order": {"agree": 2, "disagree": 0, "too_close_to_tell": 1}, "mean_difference": -0.113, "mean_absolute_difference_as_percent_of_the_mean_size": 1.0, "mean_absolute_difference_in_changes_between_members_as_percent_of_their_mean_size": 12.8}, "CCSD(T) against ωB97M-V": {"on_each_member's_sign": {"agree": 3, "disagree": 0}, "on_each_pair's_order": {"agree": 2, "disagree": 0, "too_close_to_tell": 1}, "mean_difference": -0.03, "mean_absolute_difference_as_percent_of_the_mean_size": 0.3, "mean_absolute_difference_in_changes_between_members_as_percent_of_their_mean_size": 9.3}}}, {"quantity": "the threshold at 0 K of dissociative attachment, with the electron on what remains, in eV", "methods_and_checks": ["A threshold is the least energy that an electron has to bring for the parts at rest, with no barrier or resonance calculated, and a negative one means that the step gives out energy. Single points in PySCF, in a triple-zeta basis with diffuse functions (quadruple zeta for CCSD(T)), on ωB97X-D3(BJ) structures, with a shared spin–orbit shift and, unless the value is vertical, zero-point energy. A member may never have been made. Each ion has the lowest form that any start reached. Other isomers weren't searched for, and may lie lower. Thresholds of attachment aren't checked against measurements."], "members": [{"member": "e⁻ + SiHFI2 → SiFI2⁻ + H (X = H)", "ωB97M-V": 0.51, "PBE0-D3(BJ)": 0.52, "r²SCAN-D4": 0.6, "B2GP-PLYP-D3(BJ)": 0.59, "CCSD(T)": 0.64}, {"member": "e⁻ + SiFClI2 → SiFI2⁻ + Cl (X = Cl)", "ωB97M-V": 1.37, "PBE0-D3(BJ)": 1.43, "r²SCAN-D4": 1.5, "B2GP-PLYP-D3(BJ)": 1.43, "CCSD(T)": 1.42}, {"member": "e⁻ + SiFBrI2 → SiFI2⁻ + Br (X = Br)", "ωB97M-V": 0.55, "PBE0-D3(BJ)": 0.73, "r²SCAN-D4": 0.79, "B2GP-PLYP-D3(BJ)": 0.72, "CCSD(T)": 0.67}], "agreement": {"margin": 0.05, "all methods": {"on_each_member's_sign": {"agree": 3, "disagree": 0}, "on_each_pair's_order": {"agree": 2, "disagree": 0, "too_close_to_tell": 1}}, "PBE0-D3(BJ) against ωB97M-V": {"on_each_member's_sign": {"agree": 3, "disagree": 0}, "on_each_pair's_order": {"agree": 2, "disagree": 0, "too_close_to_tell": 1}, "mean_difference": 0.0833, "mean_absolute_difference_as_percent_of_the_mean_size": 10.3, "mean_absolute_difference_in_changes_between_members_as_percent_of_their_mean_size": 19.8}, "r²SCAN-D4 against ωB97M-V": {"on_each_member's_sign": {"agree": 3, "disagree": 0}, "on_each_pair's_order": {"agree": 2, "disagree": 0, "too_close_to_tell": 1}, "mean_difference": 0.153, "mean_absolute_difference_as_percent_of_the_mean_size": 18.9, "mean_absolute_difference_in_changes_between_members_as_percent_of_their_mean_size": 17.4}, "B2GP-PLYP-D3(BJ) against ωB97M-V": {"on_each_member's_sign": {"agree": 3, "disagree": 0}, "on_each_pair's_order": {"agree": 2, "disagree": 0, "too_close_to_tell": 1}, "mean_difference": 0.103, "mean_absolute_difference_as_percent_of_the_mean_size": 12.8, "mean_absolute_difference_in_changes_between_members_as_percent_of_their_mean_size": 12.8}, "CCSD(T) against ωB97M-V": {"on_each_member's_sign": {"agree": 3, "disagree": 0}, "on_each_pair's_order": {"agree": 2, "disagree": 0, "too_close_to_tell": 1}, "mean_difference": 0.1, "mean_absolute_difference_as_percent_of_the_mean_size": 12.3, "mean_absolute_difference_in_changes_between_members_as_percent_of_their_mean_size": 9.3}}}]}